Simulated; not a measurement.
{"formula": "RbH2PO4", "space_group": "I-42d", "property": "dielectric response", "method": {"name": "r²SCAN perturbation theory, at 0 K", "program": "dft", "known_error": "In our tests against measurements, in r²SCAN, electronic permittivities of main-group and closed-shell compounds were typically 4% too high (65 crystals), but no tested crystal was molecular or hydrogen-bonded."}, "notes": ["The indices and the reflectance, at normal incidence, hold well below the gap and above the vibrations, and the polarisability is by Clausius and Mossotti's relation. A single permittivity is a mean over directions, and the single index and the reflectance follow from the mean electronic permittivity. The principal indices are listed lowest first, and the birefringence is their spread.", "Tensors have x along a and y in the plane of a and b, and a Born tensor is that of the atom at its site's listed position, with a row for each direction of the field.", "The listed frequencies are harmonic, at Γ and transverse, with each degenerate set given once, and a negative one is imaginary. Stability away from Γ wasn't calculated.", "The remaining notes are on the crystal's structure and ground state.", "A real form can lie above another if it is made at high pressure or temperature. DFT can also misrank two forms, as r²SCAN puts rutile above anatase, and hcp Co above bcc.", "The gap in r²SCAN is typically 20 to 30% too narrow, by our tests."], "caution": "Some of these results are doubtful; see the notes after them.", "structure": {"cell": {"a": 7.565, "c": 7.265}, "sites": [["Rb", "4a", 0, 0, 0], ["H", "8d", 0.3639, 0.25, 0.125], ["P", "4b", 0, 0, 0.5], ["O", "16e", 0.0916, 0.6406, 0.8711]], "relaxed_in": "r²SCAN", "starting_structure": "a calculated one from the Materials Project"}, "values": {"static_permittivity": null, "electronic_permittivity": 2.29, "ionic_permittivity": null, "refractive_index": 1.51, "principal_refractive_indices": [1.487, 1.527, 1.527], "birefringence": 0.039, "reflectance_below_the_gap": 0.042, "electronic_polarisability_Å3_per_formula_unit": 7.47, "static_permittivity_tensor": null, "electronic_permittivity_tensor": [[2.33, 0, 0], [0, 2.33, 0], [0, 0, 2.21]], "born_charges_e": [{"site": "Rb", "mean": 1.24, "tensor": [[1.17, 0.01, 0], [-0.01, 1.17, 0], [0, 0, 1.37]]}, {"site": "H", "mean": 1.08, "tensor": [[0.28, 0, 0], [0, 2.65, -0.17], [0, -0.6, 0.3]]}, {"site": "P", "mean": 3.22, "tensor": [[3.19, -0.53, 0], [0.53, 3.19, 0], [0, 0, 3.27]]}, {"site": "O", "mean": -1.65, "tensor": [[-2.26, -0.47, -0.42], [-0.19, -1.38, -0.35], [-0.55, -0.38, -1.31]]}], "infrared_active_frequencies_cm-1": [-761, -745, 81, 87, 104, 128, 186, 389, 398, 551, 559, 681, 1098, 1178, 1191, 1302, 1307, 1370], "permittivity_that_each_adds": null, "other_optical_frequencies_cm-1": [84, 134, 209, 315, 359, 478, 539, 694, 876, 981, 1088, 1216, 1304, 1349, 1359], "highest_polar_longitudinal_frequency_cm-1": 1385}, "measured": ["Measured: refractive index 1.4926 (at 1064.2 nm, in the basal plane, 298 K).", "Measured: refractive index 1.5056 (single crystal, at 624.5 nm, in the basal plane).", "Measured: refractive index 1.47 (at 1064.2 nm, along c, 298 K)."], "ground_state": {"method": "r²SCAN", "program": "dft", "energy_above_hull_meV_per_atom": 10, "magnetic_order": "none"}, "notes_on_the_results": {"notes": ["The static permittivity is too unsure to count as a result. A vibration at Γ is imaginary, at 761i cm⁻¹, so in r²SCAN the crystal would distort, unless zero-point motion or heat holds it. The ions' response holds only at a minimum. Moving the atoms along the vibration at 761i cm⁻¹ would lower the space group to Fdd2. From the electrons and the real vibrations alone, the static permittivity would be 5.27 in the plane of a and b and 4.60 along c, with a mean of 5.05. That leaves out a polar vibration that came out imaginary or at zero, so a real crystal's value may be far higher for a field along that vibration's dipole.", "The lowest optical vibration's kinetic energy is 71% H and 20% P, and the highest one's 89% H.", "A proton lies in a short hydrogen bond, which harmonic vibrations describe poorly.", "The remaining notes are on the crystal's structure and ground state.", "The crystal lies 10 meV per atom above another structure of this formula, one from the Materials Project in space group Fdd2."]}, "run_times": {"this_property": ["r²SCAN DFPT Γ-point phonons, permittivity and Born charges with their ground state (16 atoms, 45 k-points, further k-points of its own for the field's response): 33 s on 16 vCPUs (Intel Xeon)."]}}